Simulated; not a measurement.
{"formula": "Ba2Au6SnSb", "space_group": "C2/m", "property": "plasma frequency and Fermi velocity", "method": {"name": "r²SCAN", "program": "The DFT code and BoltzTraP2 26.3.1", "known_error": "In our tests on 28 metals, its plasma frequencies missed the measured ones by 13% in the median and were mostly too high, most of all in the magnets Fe and FeSn, at 1.7 and 2.6 times the measured."}, "notes": ["BoltzTraP2 interpolated the bands from 4537 irreducible k-points. The sums over the Fermi surface are at 300 K, without spin–orbit coupling. The plasma frequency is Drude's, unscreened. All electrons are taken to have one mean free path λ, which isn't calculated. Correlations that make electrons heavier are left out."], "structure": {"cell": {"a": 13.634, "b": 5.712, "c": 9.476, "beta": 133.52}, "sites": [["Ba", "4i", 0.2449, 0, 0.708], ["Au", "4i", 0.2495, 0, 0.0963], ["Au", "8j", 0.0047, 0.2521, 0.7604], ["Sn", "2a", 0, 0, 0], ["Sb", "2d", 0, 0.5, 0.5]], "relaxed_in": "r²SCAN", "starting_structure": "a calculated one from the Alexandria database"}, "values": {"plasma_frequency_eV": 4.22, "rms_fermi_velocity_1e5_m_per_s": 7.2, "resistivity_times_mean_free_path_1e-16_ohm_m2": 21.4, "lowest_plasma_frequency_eV": 2.88, "highest_plasma_frequency_eV": 5.66, "resistivity_times_mean_free_path_along_best_axis_1e-16_ohm_m2": 13.2, "resistivity_times_mean_free_path_along_worst_axis_1e-16_ohm_m2": 35.2}, "ground_state": {"method": "r²SCAN", "program": "dft", "energy_above_hull_meV_per_atom": 115, "magnetic_order": "none"}, "notes_on_the_results": {"notes": ["The plasma frequency is 5.66 eV along c, 3.62 along b and 2.88 normal to the bc plane, with a root mean square of 4.22. On their own k-mesh, these sums have 0.35 states per eV and atom at the Fermi level.", "The resistivity times λ is 13.2 × 10⁻¹⁶ Ω m² along c, 28.0 along b and 35.2 normal to the bc plane, with a harmonic mean of 21.4."]}, "run_times": {"this_property": ["r²SCAN single point with band energies, 13 runs (10 atoms, 180 k-points): from 17 s (bands at 82 k-points) to 89 s (bands at 1,134 k-points) on 16 vCPUs, summing to 10 min.", "BoltzTraP2, band interpolation and Boltzmann transport, 4 runs (10 atoms, 5 bands): from 4 s (82 irreducible k-points) to 13 s (1,614 irreducible k-points) on 4 vCPUs (Intel Xeon), summing to 29 s.", "BoltzTraP2, band interpolation and Boltzmann transport (10 atoms, 5 bands, 4,537 irreducible k-points): 62 s on 32 vCPUs (AMD EPYC).", "Together these used 3.4 vCPU-hours."]}}